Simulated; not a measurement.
{"formula": "K4Er(P3O9)2Cl·3H2O", "space_group": "P6_3/m", "property": "electric field gradients and quadrupole couplings", "method": {"name": "r²SCAN", "program": "our DFT code", "known_error": "In our tests on 74 crystals, 83 quadrupole couplings of various elements lay typically 10% from the measured ones, and within 25% four times in five, though small ones can be far off."}, "notes": ["The gradients are for atoms at rest. Vzz is the tensor's principal value of largest size. A coupling is the size of eQVzz/h, for the isotope's tabulated quadrupole moment Q (Stone, IAEA, INDC(NDS)-0833, 2021). A site's number counts its element's sites in the structure's order.", "Our tests had no ²H. Where water or a CH₃, NH₃ or NH₄ group turns, a measured coupling is an average, and can be far smaller.", "Any hyperfine field from the 4f moments of Er is left out.", "The remaining notes are on the crystal's structure and ground state.", "Er is calculated as trivalent, with its 4f electrons held in the core, so their moment and levels are left out. Its PAW file is pslibrary's, regenerated with an added f projector that was set by agreement with VASP.", "The gap in r²SCAN is usually too narrow, but the 4f levels that are left out, above all Pr's and Tb's, can really lie inside a wide gap, and make the real one narrower still."], "caution": "Some of these results are doubtful; see the notes after them.", "structure": {"cell": {"a": 9.869, "c": 12.129}, "sites": [["K", "2b", 0, 0, 0], ["K", "6h", 0.3273, 0.0506, 0.25], ["Er", "2c", "1/3", "2/3", 0.25], ["H", "12i", 0.0233, 0.6343, 0.1857], ["P", "12i", 0.197, 0.481, 0.5086], ["O", "6h", 0.0554, 0.5978, 0.25], ["O", "12i", 0.0954, 0.3406, 0.5748], ["O", "12i", 0.1713, 0.6237, 0.5493], ["O", "12i", 0.1922, 0.4771, 0.1145], ["Cl", "2a", 0, 0, 0.25]], "relaxed_in": "r²SCAN", "starting_structure": "a calculated one from the Materials Project"}, "values": {"sites": {"K1": {"Vzz_1e21_V_per_m2": -2.33, "asymmetry": 0.0, "isotope": "39K", "quadrupole_coupling_size_MHz": 3.4, "highest_NQR_line_MHz": 1.7}, "K2": {"Vzz_1e21_V_per_m2": -2.11, "asymmetry": 0.87, "isotope": "39K", "quadrupole_coupling_size_MHz": 3.08, "highest_NQR_line_MHz": 1.72}, "Er": {"Vzz_1e21_V_per_m2": null}, "H": {"Vzz_1e21_V_per_m2": 3.59, "asymmetry": 0.13, "isotope": "2H", "quadrupole_coupling_size_MHz": 0.248, "highest_NQR_line_MHz": 0.194}, "P": {"Vzz_1e21_V_per_m2": -8.42, "asymmetry": 0.57}, "O1": {"Vzz_1e21_V_per_m2": -13.7, "asymmetry": 0.75, "isotope": "17O", "quadrupole_coupling_size_MHz": 8.46, "highest_NQR_line_MHz": 2.33}, "O2": {"Vzz_1e21_V_per_m2": 7.69, "asymmetry": 0.17, "isotope": "17O", "quadrupole_coupling_size_MHz": 4.76, "highest_NQR_line_MHz": 1.42}, "O3": {"Vzz_1e21_V_per_m2": 12.1, "asymmetry": 0.68, "isotope": "17O", "quadrupole_coupling_size_MHz": 7.48, "highest_NQR_line_MHz": 2.09}, "O4": {"Vzz_1e21_V_per_m2": 8.58, "asymmetry": 0.25, "isotope": "17O", "quadrupole_coupling_size_MHz": 5.31, "highest_NQR_line_MHz": 1.57}, "Cl": {"Vzz_1e21_V_per_m2": -0.024, "asymmetry": 0.0, "Vzz_axis": "along c (towards a neighbouring K)", "isotope": "35Cl", "quadrupole_coupling_size_MHz": 0.047, "highest_NQR_line_MHz": 0.024}}}, "ground_state": {"method": "r²SCAN", "program": "our DFT code", "energy_above_hull_meV_per_atom": 23, "magnetic_order_without_4f_moments": "none"}, "notes_on_the_results": {"notes": ["In 10²¹ V/m², Vzz comes out as −7.14 (asymmetry 0.00) at Er. That isn't given as a value, since the 4f electrons are frozen as a round shell, which leaves out their own gradient.", "By Löwdin's projections, Cl's p orbital along the axis of Vzz holds 1.94 electrons, and the two across it 1.94 each on average. These counts move charge from anions to cations, so they compare only between sites with like neighbours, and to about 0.03 electron. In our tests an imbalance of under 0.2 electron followed the gradient poorly.", "Where the asymmetry is near 1, Vzz's sign and axis say little."]}, "run_times": {"this_property": ["Our DFT code, r²SCAN single point with electric field gradients (78 atoms, 48 k-points): 28 s on 16 vCPUs (AMD EPYC).", "Our DFT code, r²SCAN single point (78 atoms, 48 k-points): 39 s on 16 vCPUs (AMD EPYC).", "Together these used 18 vCPU-minutes."]}}